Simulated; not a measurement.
{"compound": "In(iPr-amd)3", "formula": "C24H51InN6", "g_per_mol": 538.5, "ligands_with_charges_guessed_from_their_bond_lengths": {"iPr-amd": "CC(C)N=C(C)[N-]C(C)C, bound by 2 N"}, "crystal": "The start is a measured structure (at 110 K, Gebhard et al., 2017, doi:10.1039/C7DT01280B; COD 7043169). Some of its sites were disordered, and only one of each was kept. As it's used here, it's in R3 and is made of molecules, with 1 C24H51InN6 in a primitive cell.", "method": "Plane-wave PAW DFT in VASP 6.6.1, at 520 eV, without spin–orbit coupling. rev-vdW-DF2 relaxed the crystal, with its cell and in its starting symmetry unless a mode at Γ proved clearly unstable, and the free molecule. r²SCAN-D4, r²SCAN+rVV10 and, in all but the dearest crystals, PBE0-D4 are single points on those structures. The compound is taken to stay this crystal and to evaporate whole: melting, other crystal forms, the loss of a ligand and decomposition weren't calculated, so a value doesn't show that it can be sublimed. Each molecule is in a cube that keeps it over 9 Å from its images, with a dipole correction. The crystal's k-mesh is 2×2×2 for its energies, in a primitive cell of 9.8×9.7×9.7 Å. PBE0's exact exchange is cut off at 7 Å in both phases. No larger or smaller molecule was tried in the vapour. Every method shares rev-vdW-DF2's harmonic vibrations. The crystal has no thermal expansion or disorder, which overstates the entropy of sublimation and the pressure. The gas is ideal, with one conformer and any mirror image. Above its melting point the real pressure is the liquid's, which is lower. The vibrations come from finite differences, of 0.015 Å in the gas and 0.015 Å in the crystal, in a cell of 164 atoms at one k-point, with Phonopy and no dipole–dipole correction. Imaginary modes count as real, and none as under 8 cm⁻¹. By our own approximation, each group that can turn has a weak further spring, so that its entropy tends to a free rotor's and doesn't grow without limit.", "known_errors": ["In a check against measurements, rev-vdW-DF2 met our marks for enthalpies and temperatures, but missed our mark for changes between like compounds. They're mostly halides, carbonyls, cyclopentadienyls and β-diketonates, with no amide or alkoxide. Some vibrations, single points and gases' shapes were redone after its first scores.", "On 69 measured crystals the enthalpy's mean error was 13% in rev-vdW-DF2, 13% in r²SCAN-D4, 19% in r²SCAN+rVV10 and 11% in PBE0-D4, with biases of +8%, +3%, +17% and +3%. Part of that is the measurements', as two of one compound differ by 13% on average, in the 39 that have several. In rev-vdW-DF2 the change between 92 like pairs was off by 14 kJ/mol (81% of its mean size), with the right sign in 40 of the 53 changes of 10 kJ/mol or more.", "On 29, the kelvins at which a measured pressure is reached were off by 8%, 12%, 8% and 12%, in that order of methods, and the pressures by a mean 1.0, 1.6, 1.0 and 1.7 powers of ten. For the 16 metal-organics, hypothetical packings included, log10 of the calculated pressure over the measured one averaged +1.2, +1.9, +0.1 and +2.4, and 9 M(acac)3's entropies of sublimation were 12 to 20% too high, which r²SCAN+rVV10's high enthalpies offset.", "Hypothetical packings were off by 24% in 25 enthalpies and 15% in 6 temperatures, in rev-vdW-DF2. The worst temperature, ZrBr4's, was off by -44%.", "A second DFT program, our DFT code, repeated 44 early crystals' static energies on the same structures. It differed by a mean 1.5% in r²SCAN+rVV10, but was always lower in rev-vdW-DF2: by 4 to 7% for compounds with carbon, and by up to 18% for halides.", "In small crystals, 680 eV (six tested) or finer grids (five) moved the static energies by 0.6% at most. Another 3 Å on the least vacuum and the mesh's least repeat (eleven) moved them by up to 0.3%, or 2% in SbI3. A larger cell for the vibrations moved six crystals' entropies by up to 1.6%, and their lowest optical modes by up to 7%, but in 39 whose first cell had forces of over 0.04 eV/Å it moved the entropy by up to 6%, and in 17 of those a low mode by 10 to 58%. ", "For a random 30 early molecules of over 35 atoms, a longer search of the gas's shapes, from another seed, gained at most 0.6 kJ/mol (0.3% of the static energy). "], "spin": {"net_unpaired_electrons": "0", "about": "No other spin of the crystal's own molecule was calculated."}, "sublimation": [{"change": "In(iPr-amd)3, crystal → In(iPr-amd)3, gas", "static_energy_kJ_per_mol": {"rev-vdW-DF2": 140.2, "r²SCAN-D4": 119.5, "r²SCAN+rVV10": 143.3, "PBE0-D4": 112.1, "range": "31.2 kJ/mol, 24% of their mean size"}, "enthalpy_at_298_K_kJ_per_mol": {"rev-vdW-DF2": 137.4, "r²SCAN-D4": 116.8, "r²SCAN+rVV10": 140.5, "PBE0-D4": 109.3, "range": "31.2 kJ/mol, 25% of their mean size"}, "entropy_at_298_K_and_1_bar_J_per_mol_K": 258, "zero_point_change_kJ_per_mol": -2.5}], "vapour_pressure_over_the_crystal": {"°C": [25, 125, 175, 225], "log10_Pa": {"r²SCAN-D4": [-2.0, 3.1, 4.8, 6.1], "r²SCAN+rVV10": [-6.1, 0.0, 2.0, 3.7], "PBE0-D4": [-0.7, 4.1, 5.7, 6.9]}, "K_at_which_it_is_133_Pa_(1_Torr)": {"rev-vdW-DF2": 440, "r²SCAN-D4": 373, "r²SCAN+rVV10": 450, "PBE0-D4": 349, "range": "101 K, 25% of their mean size"}}, "parts_of_the_first_static_energy_kJ_per_mol": {"parting_the_rigid_molecules_in_rev-vdW-DF2": 148.4, "their_relaxing_in_the_gas_in_rev-vdW-DF2": -8.3, "the_D4_term_of_r²SCAN-D4": 92.4, "the_D4_term_of_PBE0-D4": 142.4}, "in_rev-vdW-DF2": {"mean_bonds_Å": {"measured": {"In–N": 2.236}, "relaxed_crystal": {"In–N": 2.275}, "gas": {"In–N": 2.28}}, "crystal": {"density_g_per_cm3": 1.279, "short_contacts_between_molecules_Å": {"C···H": 2.82, "H···H": 2.28, "C···C": 3.44}, "lowest_optical_modes_at_Γ_cm-1": "45 45 48 54 54 57 64 70 70 82 82 84", "space_group": "R3", "hall_symbol": "R 3", "cell_Å_and_degrees": [15.756, 15.756, 9.754, 90.0, 90.0, 120.0], "fractional_sites": "In 0.0000 0.0000 0.9560; N 0.2141 0.5259 0.5276; N 0.5147 0.2487 0.3862; C 0.1482 0.5122 0.6239; C 0.3796 0.0912 0.2893; C 0.8602 0.8324 0.6128; C 0.9520 0.7695 0.7511; C 0.4769 0.3665 0.4926; C 0.8153 0.9028 0.3004; C 0.8670 0.7907 0.7517; C 0.4571 0.2608 0.4927; H 0.3380 0.0876 0.3815; H 0.0052 0.4263 0.5323; H 0.0493 0.3562 0.6169; H 0.9276 0.9029 0.5937; H 0.7978 0.8456 0.6098; H 0.8519 0.7822 0.5285; H 0.2845 0.3958 0.5104; H 0.0224 0.8390 0.7488; H 0.9482 0.7257 0.6607; H 0.7701 0.0446 0.2433; H 0.4545 0.3846 0.3951; H 0.8893 0.0841 0.1733; H 0.8946 0.9491 0.3202; H 0.7971 0.8257 0.3054; H 0.7755 0.9161 0.3828; H 0.1313 0.3870 0.4340; H 0.3777 0.2117 0.4736"}, "gas": {"In(iPr-amd)3": {"search": "The learned potential OrbMol-v2 relaxed 56 shaken starts, with any groups turned, and no other isomer tried. DFT relaxed the shape that it has in the crystal's start, and the potential's lowest. The first ended lower, by 3.2 kJ/mol.", "ligand_atoms_at_bonding_distance": "In has 6 N", "dipole_D": 0.13, "symmetry_within_0.3_Å": {"symmetry_number": 1, "is_chiral": true}, "lowest_modes_cm-1": "33 34 43 45 47 49 50 56 58 60 67 68", "structure_Å": "In 0.025 0.009 0.050; N -2.177 -0.610 0.189; N -1.597 1.204 -0.989; N 0.717 -1.347 -1.629; N 1.835 0.553 -1.242; N 1.234 -0.848 1.801; N 0.090 1.056 2.069; C -2.584 0.419 -0.557; C 1.735 -0.560 -1.972; C 0.879 0.136 2.626; C -4.033 0.697 -0.874; C 2.697 -0.922 -3.077; C 1.295 0.216 4.074; C -3.688 -2.580 0.154; C -2.282 -2.010 2.167; C -1.129 1.805 -3.320; C -1.065 3.532 -1.475; C 0.045 -3.682 -1.441; C -1.041 -2.154 -3.137; C 3.081 2.133 0.110; C 2.927 2.466 -2.384; C 1.469 -3.205 2.478; C 3.121 -2.114 0.908; C -2.007 2.256 2.450; C 0.202 3.480 2.483; C -3.068 -1.445 0.983; C -1.738 2.252 -1.983; C 0.255 -2.495 -2.388; C 2.994 1.435 -1.248; C 2.187 -1.901 2.105; C -0.516 2.160 2.796; H -4.265 1.765 -0.748; H -4.252 0.433 -1.922; H -4.708 0.118 -0.234; H 3.009 -1.974 -2.995; H 3.593 -0.291 -3.061; H 2.213 -0.797 -4.060; H 0.414 0.091 4.724; H 1.734 1.199 4.305; H 2.020 -0.561 4.342; H -2.896 -3.238 -0.237; H -4.253 -2.188 -0.705; H -4.371 -3.188 0.769; H -1.851 -1.197 2.772; H -1.450 -2.635 1.806; H -2.928 -2.629 2.809; H -1.192 2.607 -4.073; H -1.655 0.919 -3.708; H -0.070 1.538 -3.175; H -0.009 3.328 -1.236; H -1.557 3.897 -0.561; H -1.101 4.329 -2.234; H -0.658 -3.399 -0.642; H 0.993 -3.983 -0.970; H -0.370 -4.550 -1.977; H -1.809 -1.824 -2.419; H -0.870 -1.338 -3.855; H -1.424 -3.030 -3.687; H 3.962 2.792 0.157; H 3.144 1.395 0.925; H 2.181 2.744 0.281; H 2.037 3.104 -2.263; H 2.859 1.977 -3.368; H 3.820 3.113 -2.381; H 0.841 -3.543 1.638; H 0.816 -3.056 3.352; H 2.191 -4.003 2.713; H 3.674 -1.190 0.676; H 2.537 -2.392 0.018; H 3.848 -2.915 1.119; H -2.531 1.326 2.720; H -2.480 3.095 2.986; H -2.132 2.413 1.367; H 0.133 3.700 1.406; H 1.269 3.419 2.749; H -0.249 4.319 3.037; H -3.895 -0.830 1.398; H -2.809 2.477 -2.155; H 1.016 -2.790 -3.138; H 3.923 0.840 -1.375; H 2.822 -1.605 2.964; H -0.438 1.983 3.886"}}}, "run_times": ["r²SCAN single point on a molecule, to choose its spin, in VASP (82 atoms): 60 s on 32 vCPUs (AMD EPYC).", "rev-vdW-DF2 relaxation of a crystal and its cell in VASP (82 atoms): 663 s on 16 vCPUs (AMD EPYC).", "rev-vdW-DF2 force constants of a crystal by finite differences in VASP, 2 runs (164 atoms): 2,969 to 6,537 s each on 16 vCPUs (AMD EPYC).", "phonons and free energies from the force constants, in Phonopy (82 atoms): 4 s on 4 vCPUs (AMD EPYC).", "single points on a crystal, up to r²SCAN+rVV10, in VASP (82 atoms): 200 s on 16 vCPUs (Intel Xeon).", "single points on a crystal, up to PBE0, in VASP (82 atoms): 1,424 s on 16 vCPUs (AMD EPYC).", "rev-vdW-DF2 single point on a molecule in its crystal's shape, in VASP (82 atoms): 150 s on 32 vCPUs (AMD EPYC).", "a search of a molecule's shapes, with the learned potential OrbMol-v2 (82 atoms): 831 s on 8 vCPUs (AMD EPYC).", "rev-vdW-DF2 relaxation of a molecule in VASP, 2 runs (82 atoms): 933 to 2,203 s each on 32 vCPUs (AMD EPYC).", "rev-vdW-DF2 force constants of a molecule by finite differences in VASP, 21 runs (82 atoms): 1,057 to 2,671 s each on 32 vCPUs (AMD EPYC).", "single points on a molecule, up to r²SCAN+rVV10, in VASP (82 atoms): 445 s on 32 vCPUs (AMD EPYC).", "single points on a molecule, up to PBE0, in VASP (82 atoms): 354 s on 32 vCPUs (AMD EPYC)."]}